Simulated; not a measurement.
{"formula": "VMoO5", "space_group": "P4/nmm", "property": "relaxed structure and ground state", "method": {"name": "PBE0", "program": "dft", "in_general": "The crystal is relaxed with density functional theory in a plane-wave PAW code, using PBE0, a hybrid functional with a quarter of exact exchange, with spin. DFT starts from a learned potential's guess (PET-MAD or PET-OMat) where that lies near the starting structure, and from the starting structure too where the guess goes far. A few collinear magnetic orders are tried wherever a moment survives, and the relaxation keeps the starting symmetry unless such an order lowers it. All this is at 0 K, for perfectly ordered crystals, without zero-point energy, spin–orbit coupling, a Hubbard U or long-range dispersion forces. Here r²SCAN relaxes each crystal first and searches its magnetic orders. PBE0 then relaxes it again on a coarser k-mesh, and its energy is corrected to the usual mesh by the change that r²SCAN shows between the two. In HSE06, where we tested it, that leaves an error of about 2 meV per atom in an insulator, and up to 20 in a metal. Where both functionals give a crystal no moments and a gap of over 0.15 eV, and r²SCAN shows that the coarser mesh displaces its structure, that is corrected in the same way."}, "values": {"volume_Å3_per_atom": 14.62, "density_g_per_cm3": 3.68, "band_gap_eV": 4.09, "least_direct_gap_eV": 4.09, "magnetic_order": "antiferromagnetic", "net_spin_moment_μB_per_formula_unit": 0.0, "largest_atomic_spin_moment_μB": 0.66}, "structure": {"origin_choice": 2, "cell": {"a": 6.637, "c": 4.647}, "sites": [["V", "2c", 0.25, 0.25, 0.3276], ["Mo", "2a", 0.75, 0.25, 0], ["O", "2c", 0.25, 0.25, 0.6654], ["O", "8i", 0.25, 0.5352, 0.2178]], "relaxed_in": "PBE0", "starting_structure": "a measured one from the Crystallography Open Database", "before_relaxation": {"space_group": "P4/n", "origin_choice": 2, "cell": {"a": 6.608, "c": 4.265}, "sites": [["V", "2c", 0.25, 0.25, 0.3395], ["Mo", "2a", 0.25, 0.75, 0], ["O", "2c", 0.25, 0.25, 0.7327], ["O", "8g", 0.0377, 0.7034, 0.7597]]}}, "measured": ["The calculation began from the structure of COD 1535988 (Acta Chemica Scandinavica 20, 722, 1966)."], "notes_on_the_results": {"notes": ["Relaxed VMoO₅: space group P4/nmm, 14 atoms in the primitive cell, 14.62 Å³ per atom, 3.68 g/cm³", "The crystal began in space group P4/n with 14 atoms in the primitive cell, and ended within 0.03 Å of this higher symmetry.", "Neighbours: V has 5 O (1 at 1.57 and 4 at 1.96 Å) [VO₅ square pyramid]. Mo has 4 O at 1.75 Å [MoO₄ tetrahedron]. O1 has 1 V at 1.57 Å. O2 has 1 Mo at 1.75 Å and 1 V at 1.96 Å (Mo–O–V 160°). The shortest V–Mo distance is 3.65 Å.", "The strongest bonds, judged by their lengths, form layers, and the shortest contact between those is V–O at 3.08 Å.", "DFT ends in this structure both from the starting structure and from a learned potential's guess. Those two relaxations were in r²SCAN, from whose result PBE0 went on.", "Formation energy: −2.241 eV per atom, from bcc V (space group Im-3m), bcc Mo (space group Im-3m) and O₂ molecules.", "Magnetism: undecided, since PBE0 can't rank its best parallel and opposed orders. The results here are for the one that is antiferromagnetic, with no net moment. Spins are opposed in all of the V–V pairs at 4.65 Å and in none at 4.96 Å. The spins form (001) layers 1.6 to 3.0 Å apart, two up and two down. The moments within atomic spheres, whose radii are about 0.4 of each atom's shortest bond and so grow with it, are V ±0.66, O1 ±0.10 μB. r²SCAN searched the magnetic orders from nine collinear starts, and its best with opposed spins was then relaxed in PBE0, as were parallel spins. In PBE0 it lies 15.6 meV per V below them, give or take 28 on these k-meshes, which is too little to rank them. The order that can't be ranked against this one has a net moment. So that difference isn't given as the energy between orders. In r²SCAN itself, the best order with opposed spins lies 28 meV per V below parallel spins.", "r²SCAN had relaxed the crystal to 13.45 Å³ per atom.", "Band gap (PBE0): 4.09 eV, direct. That is in the zone of the magnetic cell, which is twice as large as the crystal's primitive cell and folds its bands. On this structure r²SCAN's gap is 1.48 eV, and direct."]}, "run_times": {"this_calculation": ["r²SCAN single point, 11 runs: from 6 s (14 atoms, 48 k-points, spin-polarised) to 24 s (28 atoms, 36 k-points, spin-polarised, light settings) on 4 vCPUs, summing to 2.7 min.", "r²SCAN single point, 7 runs (spin-polarised): from 8 s (14 atoms, 180 k-points) to 17 s (28 atoms, 96 k-points) on 16 vCPUs, summing to 82 s.", "r²SCAN relaxation, 7 runs: from 7 s (14 atoms, 192 k-points, 2 steps) to 27 s (14 atoms, 128 k-points, 12 steps) on 16 vCPUs (AMD EPYC), summing to 1.7 min.", "PBE0 single point, 3 runs (spin-polarised): from 18 s (14 atoms, 32 k-points) to 51 s (28 atoms, 16 k-points) on 16 vCPUs (AMD EPYC), summing to 1.9 min.", "PBEsol+U single point, 4 runs (spin-polarised): from 4 s (14 atoms, 16 k-points) to 21 s (28 atoms, 8 k-points) on 4 vCPUs, summing to 43 s.", "PBEsol+U search for the lowest filling of the orbitals, 2 runs (spin-polarised, light settings): 4 s (28 atoms, 8 k-points) and 7 s (14 atoms, 16 k-points) on 4 vCPUs (AMD EPYC).", "PBE0 single point, 2 runs (spin-polarised): 62 s (14 atoms, 32 k-points) and 3.5 min (28 atoms, 16 k-points) on 16 vCPUs (AMD EPYC).", "PBE0 relaxation, 4 runs (spin-polarised): from 23 s (14 atoms, 36 k-points, 2 steps) to 3.9 min (28 atoms, 16 k-points, 8 steps) on 16 vCPUs (AMD EPYC), summing to 7.4 min.", "r²SCAN single point with band energies, 3 runs (28 atoms, 96 k-points, spin-polarised): from 13 s (bands at 10 k-points) to 38 s (bands at 49 k-points) on 16 vCPUs (AMD EPYC), summing to 69 s.", "Together these used 5.0 vCPU-hours."]}}